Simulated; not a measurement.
{"formula": "CsPdTc2O8", "space_group": "C2/m", "property": "Bader charges", "method": {"name": "r²SCAN, with Bader's analysis of the density", "program": "our DFT code", "known_error": "In our tests on over 100 crystals, our DFT code's and VASP's mean charges of an element differed by 0.01 e in the median, and by about 0.3 e at most, in perchlorates, where our DFT code's match a calculation with all the electrons."}, "notes": ["A Bader charge is not an oxidation state: in a salt it's usually smaller, and in an alloy it also counts how the atoms share the space.", "Our own script averages the atoms' charges, and gives any maximum of the density on a bond between two like atoms of a non-metal or metalloid to those atoms.", "The remaining notes are on the crystal's structure and ground state.", "r²SCAN can choose the wrong magnetic order, or give one to a crystal that really has none."], "caution": "The crystal's structure or ground state is in some doubt; see the notes after the results.", "structure": {"cell": {"a": 8.609, "b": 6.208, "c": 8.425, "beta": 100.83}, "sites": [["Cs", "2a", 0, 0, 0], ["Pd", "2c", 0, 0, 0.5], ["Tc", "4i", 0.3986, 0, 0.7012], ["O", "4i", 0.2447, 0, 0.5344], ["O", "4i", 0.3275, 0, 0.8784], ["O", "8j", -0.0118, 0.272, 0.308]], "relaxed_in": "r²SCAN", "starting_structure": "a calculated one from the Alexandria database"}, "values": {"mean_charges_e": {"Cs": 0.93, "Pd": 1.02, "Tc": 2.52, "O": -0.87}, "mean_basin_volumes_Å3": {"Cs": 36.3, "Pd": 15.7, "Tc": 11.7, "O": 17.3}}, "ground_state": {"method": "r²SCAN", "program": "our DFT code", "energy_above_hull_meV_per_atom": 52, "magnetic_order": "ferromagnetic", "kind_of_order_is_decided_in_this_method": false}, "notes_on_the_results": {"notes": ["The basins leave out 3% of the cell, where the density is under 0.001 electrons per bohr³.", "The remaining notes are on the crystal's structure and ground state.", "The magnetic order is undecided, since the lowest states are too close to rank with confidence.", "The gap depends on the order: in r²SCAN and on the same k-points, another state, with opposed spins and no net moment, has a gap that is 0.17 eV wider.", "Without a U, the gap in r²SCAN of a compound with moments on an open d shell can be several times too narrow."]}, "run_times": {"this_property": ["Our DFT code, r²SCAN single point with Bader charges (12 atoms, 180 k-points, spin-polarised): 10 s on 16 vCPUs (AMD EPYC)."]}}